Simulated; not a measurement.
{"material": "Zn(0001) on B-ended TiB₂(0001) (aluminium diboride structure)", "family": "metal films on borides", "design": {"metal": "Zn(0001)", "substrate": "TiB2(0001):B"}, "interface": "Zn(0001) on B-ended TiB₂(0001) (aluminium diboride structure)", "metal_structure": "hcp", "model": "A clean film on a clean face, at 0 K. It is strained to a common cell with at least six of its atoms to a layer, and never to a smaller one or a multiple of that, even where the two lattices match, so it usually meets the face at many different sites. The work of adhesion is the work to part them, or twice the metal's surface energy if that is less. The contact angle follows from it by the Young–Dupré equation.", "method": "r²SCAN+rVV10 with PAW at 450 eV, in the DFT code. The learned potential PET-MAD searched for the face's reconstruction and the film's placing, and DFT relaxed the lowest that it found, with the ceramic's lower half held and the film's outer layers rigid. There is no dipole correction. Each material's crystal and surface energy, and an insulator's band edges, were calculated once beforehand, and aren't among this design's timed runs.", "check_against_measurements": {"summary": "The work of adhesion was compared with published wetting, mostly read at second hand (Samsonov 1973, Passerone 2006 and 2007, and others). Nearly all is of liquid drops, whose works were divided by 0.78, the median ratio of the liquids' measured tensions to the calculated surface energies. On 18 pairs, changes were 1.21 J/m² off, against 1.36 for predicting none. All 18 were calculated to wet fully, though 13 were measured at over 90°, perhaps on oxidised faces. Each value is then twice the metal's surface energy, whatever the substrate. With one disputed pair, Cu on TiB₂, the method is no better than predicting no change. The height is unchecked. Those pairs are all on TiB₂, ZrB₂ and HfB₂, so the other borides are unchecked, as are films of Sb, Bi and compounds.", "properties": {"work of adhesion": {"bar": "missed, with an error in a change of 1.21 J/m² where at most 0.45 was allowed, and 55% of signs right where 80% were needed", "least_change_taken_as_resolved": "1.3 J/m²"}}}, "work_of_adhesion_J_per_m2": 1.15, "work_to_part_J_per_m2": 2.59, "work_to_part_before_sides_relax_J_per_m2": 2.79, "work_to_part_by_PET_MAD_J_per_m2": 1.68, "given_back_as_sides_relax_J_per_m2": {"film": 0.12, "ceramic": 0.08}, "contact_angle_degrees": 0, "metal_surface_energy_J_per_m2": 0.58, "ceramic_surface_energy_mean_of_both_faces_J_per_m2": 4.68, "first_layer_above_highest_ceramic_atom_angstrom": 2.04, "first_layer_to_nearest_ceramic_atom": {"Zn–Ti": {"least_angstrom": 3.18, "mean_angstrom": 3.82, "film_atoms": 9, "film_atoms_near_the_least": 1, "near_means_within_angstrom": 0.35}, "Zn–B": {"least_angstrom": 2.17, "mean_angstrom": 2.29, "film_atoms": 9, "film_atoms_near_the_least": 9, "near_means_within_angstrom": 0.35}}, "in_the_top_angstrom_of_a_cell_of_the_bare_face": "2 B", "area_angstrom2": 55.4, "film_principal_strains": [0.0184, 0.0184], "angle_as_laid_between_film_shortest_in_plane_bond_and_face_shortest_repeat_degrees": 19.1, "k_mesh": [4, 4, 1], "structure_relaxed_by_PET_MAD": {"cell_angstrom": [[-7.556, 2.618, 0.0], [1.511, -7.853, 0.0], [0.0, 0.0, 27.965]], "elements": ["Ti", "Ti", "Ti", "Ti", "Ti", "Ti", "Ti", "B", "B", "B", "B", "B", "B", "B", "B", "B", "B", "B", "B", "B", "B", "Ti", "Ti", "Ti", "Ti", "Ti", "Ti", "Ti", "B", "B", "B", "B", "B", "B", "B", "B", "B", "B", "B", "B", "B", "B", "Ti", "Ti", "Ti", "Ti", "Ti", "Ti", "Ti", "B", "B", "B", "B", "B", "B", "B", "B", "B", "B", "B", "B", "B", "B", "Zn", "Zn", "Zn", "Zn", "Zn", "Zn", "Zn", "Zn", "Zn", "Zn", "Zn", "Zn", "Zn", "Zn", "Zn", "Zn", "Zn", "Zn", "Zn", "Zn", "Zn", "Zn", "Zn", "Zn", "Zn", "Zn", "Zn", "Zn", "Zn", "Zn", "Zn", "Zn", "Zn", "Zn", "Zn", "Zn"], "positions_angstrom": [[-3.022, -5.235, 5.5], [-4.534, -2.617, 5.5], [-6.045, 0.0, 5.5], [0.0, -5.235, 5.5], [-1.511, -2.617, 5.5], [-3.022, 0.0, 5.5], [-6.045, -5.235, 5.5], [-3.022, -3.49, 7.03], [-4.534, -0.872, 7.03], [-6.045, 1.745, 7.03], [0.0, -3.49, 7.03], [-1.511, -0.872, 7.03], [-1.511, -6.108, 7.03], [-6.045, -3.49, 7.03], [-1.511, -4.363, 7.03], [-3.022, -1.745, 7.03], [-4.534, 0.873, 7.03], [-6.045, -1.745, 7.03], [0.0, -1.745, 7.03], [0.0, -6.98, 7.03], [-4.534, -4.363, 7.03], [-3.022, -5.235, 8.648], [-4.534, -2.618, 8.648], [-6.045, -0.0, 8.648], [-0.0, -5.235, 8.648], [-1.511, -2.618, 8.648], [-3.022, -0.0, 8.648], [0.0, 0.0, 8.648], [-3.021, -3.491, 10.262], [-4.534, -0.874, 10.262], [-6.044, 1.744, 10.252], [-0.001, -3.493, 10.26], [-1.511, -0.873, 10.262], [-1.509, -6.109, 10.26], [-6.045, -3.489, 10.26], [-1.51, -4.364, 10.26], [-3.022, -1.745, 10.252], [-4.533, 0.873, 10.261], [-6.047, -1.745, 10.26], [0.0, -1.746, 10.261], [0.002, -6.979, 10.26], [-4.534, -4.362, 10.261], [-3.026, -5.24, 11.878], [-4.529, -2.615, 11.881], [-6.045, 0.005, 11.878], [0.001, -5.236, 11.904], [-1.515, -2.615, 11.881], [-3.021, -0.006, 11.881], [0.006, -0.002, 11.878], [-3.025, -3.48, 13.484], [-4.522, -0.876, 13.484], [-6.044, 1.744, 13.39], [0.008, -3.469, 13.456], [-1.519, -0.881, 13.485], [-1.535, -6.115, 13.455], [-6.028, -3.509, 13.455], [-1.529, -4.347, 13.458], [-3.021, -1.746, 13.398], [-4.546, 0.874, 13.479], [-6.021, -1.74, 13.459], [0.01, -1.737, 13.481], [-0.004, -7.006, 13.457], [-4.529, -4.377, 13.481], [-7.144, -5.253, 15.579], [-7.979, 0.017, 15.574], [-4.545, -6.107, 15.548], [-7.566, -2.62, 15.026], [-5.492, -0.935, 15.579], [-9.645, -4.293, 15.574], [-5.074, -3.577, 15.57], [-10.588, 0.875, 15.564], [-10.06, -1.663, 15.581], [-9.086, 1.13, 17.815], [-8.553, -1.467, 17.785], [-6.526, 0.277, 17.772], [-8.08, -4.043, 17.787], [-6.089, -2.346, 17.778], [-11.576, 2.05, 17.823], [-5.588, -4.97, 17.769], [-11.128, -0.562, 17.817], [-10.602, -3.156, 17.767], [-7.072, -5.233, 20.095], [-8.079, 0.002, 20.095], [-4.553, -6.106, 20.095], [-7.575, -2.616, 20.095], [-5.56, -0.87, 20.095], [-9.59, -4.361, 20.095], [-5.057, -3.488, 20.095], [-10.598, 0.875, 20.095], [-10.094, -1.743, 20.095], [-9.087, 1.166, 22.465], [-8.583, -1.452, 22.465], [-6.568, 0.293, 22.465], [-8.079, -4.07, 22.465], [-6.064, -2.325, 22.465], [-11.605, 2.038, 22.465], [-5.56, -4.942, 22.465], [-11.102, -0.58, 22.465], [-10.598, -3.197, 22.465]]}, "structure_relaxed_by_DFT": {"cell_angstrom": [[-7.556, 2.618, 0.0], [1.511, -7.853, 0.0], [0.0, 0.0, 27.965]], "elements": ["Ti", "Ti", "Ti", "Ti", "Ti", "Ti", "Ti", "B", "B", "B", "B", "B", "B", "B", "B", "B", "B", "B", "B", "B", "B", "Ti", "Ti", "Ti", "Ti", "Ti", "Ti", "Ti", "B", "B", "B", "B", "B", "B", "B", "B", "B", "B", "B", "B", "B", "B", "Ti", "Ti", "Ti", "Ti", "Ti", "Ti", "Ti", "B", "B", "B", "B", "B", "B", "B", "B", "B", "B", "B", "B", "B", "B", "Zn", "Zn", "Zn", "Zn", "Zn", "Zn", "Zn", "Zn", "Zn", "Zn", "Zn", "Zn", "Zn", "Zn", "Zn", "Zn", "Zn", "Zn", "Zn", "Zn", "Zn", "Zn", "Zn", "Zn", "Zn", "Zn", "Zn", "Zn", "Zn", "Zn", "Zn", "Zn", "Zn", "Zn", "Zn", "Zn"], "positions_angstrom": [[-3.022, -5.235, 5.5], [-4.534, -2.617, 5.5], [-6.045, 0.0, 5.5], [0.0, -5.235, 5.5], [-1.511, -2.617, 5.5], [-3.022, 0.0, 5.5], [-6.045, -5.235, 5.5], [-3.022, -3.49, 7.03], [-4.534, -0.872, 7.03], [-6.045, 1.745, 7.03], [0.0, -3.49, 7.03], [-1.511, -0.872, 7.03], [-1.511, -6.108, 7.03], [-6.045, -3.49, 7.03], [-1.511, -4.363, 7.03], [-3.022, -1.745, 7.03], [-4.534, 0.873, 7.03], [-6.045, -1.745, 7.03], [0.0, -1.745, 7.03], [0.0, -6.98, 7.03], [-4.534, -4.363, 7.03], [-3.022, -5.235, 8.648], [-4.534, -2.618, 8.648], [-6.045, 0.0, 8.648], [0.0, -5.235, 8.648], [-1.511, -2.618, 8.648], [-3.022, 0.0, 8.648], [0.0, 0.0, 8.648], [-3.022, -3.49, 10.261], [-4.535, -0.874, 10.261], [-6.046, 1.745, 10.254], [-0.003, -3.492, 10.26], [-1.513, -0.872, 10.261], [-1.509, -6.108, 10.26], [-6.047, -3.487, 10.26], [-1.511, -4.365, 10.262], [-3.023, -1.745, 10.255], [-4.533, 0.873, 10.26], [-6.048, -1.745, 10.261], [-0.001, -1.746, 10.26], [0.001, -6.978, 10.261], [-4.535, -4.362, 10.26], [-3.024, -5.241, 11.87], [-4.534, -2.614, 11.877], [-6.051, 0.004, 11.87], [-0.001, -5.235, 11.91], [-1.517, -2.618, 11.878], [-3.021, -0.003, 11.878], [0.004, 0.002, 11.87], [-3.026, -3.485, 13.464], [-4.529, -0.874, 13.467], [-6.047, 1.745, 13.374], [-0.001, -3.465, 13.453], [-1.516, -0.876, 13.463], [-1.535, -6.12, 13.454], [-6.025, -3.503, 13.45], [-1.536, -4.354, 13.459], [-3.024, -1.745, 13.388], [-4.544, 0.877, 13.456], [-6.028, -1.729, 13.459], [0.007, -1.74, 13.456], [0.002, -7.004, 13.458], [-4.536, -4.372, 13.458], [-7.148, -5.261, 15.564], [-7.97, 0.029, 15.555], [-4.544, -6.106, 15.544], [-7.565, -2.618, 15.093], [-5.488, -0.936, 15.567], [-9.658, -4.287, 15.559], [-5.08, -3.593, 15.557], [-10.589, 0.873, 15.566], [-10.064, -1.657, 15.561], [-9.083, 1.13, 17.774], [-8.543, -1.466, 17.76], [-6.517, 0.261, 17.721], [-8.084, -4.039, 17.751], [-6.091, -2.352, 17.757], [-11.57, 2.053, 17.763], [-5.601, -4.965, 17.723], [-11.128, -0.557, 17.769], [-10.588, -3.147, 17.723], [-7.068, -5.235, 19.995], [-8.075, 0.0, 19.995], [-4.549, -6.107, 19.995], [-7.571, -2.617, 19.995], [-5.556, -0.872, 19.995], [-9.586, -4.362, 19.995], [-5.052, -3.49, 19.995], [-10.594, 0.873, 19.995], [-10.09, -1.745, 19.995], [-9.082, 1.164, 22.365], [-8.579, -1.454, 22.365], [-6.564, 0.291, 22.365], [-8.075, -4.071, 22.365], [-6.06, -2.326, 22.365], [-11.601, 2.036, 22.365], [-5.556, -4.944, 22.365], [-11.098, -0.581, 22.365], [-10.594, -3.199, 22.365]]}, "work_of_adhesion_is_capped": "The calculated work to part is larger than the metal's own work of cohesion, so the work of adhesion is the latter. The work to part is the interface's, and a margin of under about 0.1 J/m² doesn't settle which would break first.", "run_times": ["search of a film's placings with PET-MAD (99 atoms): 44 s on 16 vCPUs (AMD EPYC).", "r²SCAN+rVV10 relaxation of a slab, 5 runs (36 to 99 atoms): 31 to 251 s each on 16 vCPUs (Intel Xeon)."]}